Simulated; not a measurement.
{"formula": "ZnInGaO4", "space_group": "R3m", "property": "a dopant's or impurity's charge states, levels and formation energy", "of": {"defect": "Al on Zn's site"}, "series": ["Guests on Zn's site in ZnInGaO4 (R3m)", "Al on Zn's site in different crystals"], "results": {"r²SCAN": {"method": {"name": "r²SCAN supercell at one k-point, searched from several starting structures in PBEsol, corrected for its size, and set against HSE06's band edges, with the energies of the states that are stable or nearly so from a larger supercell of 175 atoms", "program": "VASP 6.6.1 for the supercells and the alignment of the band edges, and our DFT code for the host's permittivities, gap in HSE06 and competing phases, with our own scripts for the search, the relaxations and the size correction", "known_error": "As it's run here, 16 levels of single donors were 0.12 eV from measured ones on average, or 39% of their mean depth. It gave no value for 4 more, which may be the harder ones. The tests of the method as it's run here weren't blind: the calculation, and our rules for which values count, were refined after results on those cases had been seen, though nothing was fitted to them. With earlier builds and no larger supercell, a blind test missed our pass mark on 20 donors, whose depths were 0.15 eV from measured ones on average (75% of the mean depth). Formation energies were checked only for 8 interstitial 3d metals in Si, and were 0.43 eV (16%) from measured ones on average, and mostly too low.", "formation_energies": "They are VASP's, all raised by 0.07 eV, which is our DFT code's difference from it on single points at a charge of +1, each with its own elements. That is because VASP's PAW files here are lighter."}, "values": {"host_band_gap_in_HSE06_eV": 3.03, "stable_charges": [1, 0], "further_charges_may_be_stable": true, "transition_levels": [{"charges": "+1/0", "rests_on": "a hydrogen-like model with r²SCAN's band mass", "above_valence_band_eV": 3.0, "below_conduction_band_eV": 0.03, "kind": "shallow donor"}], "formation_energy_with_fermi_level_at_valence_band_top_eV": {"+1": -2.74, "0": 0.26}, "formation_energy_with_fermi_level_in_mid_gap_eV": -1.22, "growth_for_these_energies": {"favours_the_defect": "most", "chemical_potentials_from_elements_at_0_K_eV": {"Al": -3.89, "Zn": -0.21}, "in_equilibrium_with": ["the phases into which the crystal would decompose, in its place", "solid InO from Alexandria", "solid ZnO from the Materials Project", "solid In₂O₃ from the Materials Project", "solid ZnAl₂O₄ from the Materials Project"]}}, "bader_charges": {"method": "Bader's partition of r²SCAN's density in our DFT code, on VASP's structures and spins, in units of e. They are usually much smaller than formal charges.", "by_the_cell's_charge": {"+1": {"guest": 2.57, "atom_that_it_replaces": 1.32, "nearest_neighbours": [{"element": "O", "count": 4, "mean_charge": -1.46, "in_the_perfect_crystal": -1.31}]}}}, "second_code": {"method": "Our DFT code repeated the stable states in r²SCAN as single points on VASP's structures and spins, with its own PAW files and its own energies of the elements. It then searched each for a lower electronic state, with the spin free and the atoms held. The structures, the band edges, any change in a larger supercell and any hydrogen-like estimate are taken from the first calculation, so those aren't checked.", "formation_energy_from_the_elements_in_mid_gap": {"VASP_eV": -4.97, "dft_eV": -4.9, "difference_as_percent": 1.4}, "search_by_charge": {"+1": "It found no state more than 0.05 eV lower."}}}, "HSE06": {"method": {"name": "HSE06 supercell at one k-point, with the atoms relaxed from where r²SCAN left them after a search in PBEsol, and corrected for its size, with r²SCAN's changes of energy in a larger supercell of 175 atoms", "program": "Our DFT code, after the semilocal runs in VASP 6.6.1, with our own scripts for the search, the relaxations and the size correction", "known_error": "As it's run here, 19 levels of single donors were 0.10 eV from measured ones on average, or 32% of their mean depth. It gave no value for 1 more, which may be the harder ones. The tests of the method as it's run here weren't blind: the calculation, and our rules for which values count, were refined after results on those cases had been seen, though nothing was fitted to them. With an earlier build of VASP, no larger supercell and the atoms held, a blind test missed our pass mark on 20 donors, whose depths were 0.13 eV from measured ones on average (59% of the mean depth)."}, "values": {"host_band_gap_eV": 3.06, "stable_charges": [1, 0], "further_charges_may_be_stable": true, "transition_levels": [{"charges": "+1/0", "rests_on": "a hydrogen-like model with r²SCAN's band mass", "above_valence_band_eV": 3.03, "below_conduction_band_eV": 0.03, "kind": "shallow donor"}]}}, "DD-RSH-CAM": {"method": {"name": "DD-RSH-CAM supercell at one k-point, with the atoms relaxed from where r²SCAN left them after a search in PBEsol, and corrected for its size, with r²SCAN's changes of energy in a larger supercell of 175 atoms", "program": "Our DFT code, after the semilocal runs in VASP 6.6.1, with our own scripts for the search, the relaxations and the size correction", "known_error": "As it's run here, 20 levels of single donors were 0.15 eV from measured ones on average, or 50% of their mean depth, and mostly too deep. The tests of the method as it's run here weren't blind: the calculation, and our rules for which values count, were refined after results on those cases had been seen, though nothing was fitted to them. With an earlier build of VASP, no larger supercell and the atoms held, a blind test missed our pass mark on 17 donors, whose depths were 0.19 eV from measured ones on average (79% of the mean depth)."}, "values": {"host_band_gap_eV": 4.49, "stable_charges": [1, 0], "further_charges_may_be_stable": true, "transition_levels": [{"charges": "+1/0", "rests_on": "a hydrogen-like model with r²SCAN's band mass", "above_valence_band_eV": 4.46, "below_conduction_band_eV": 0.03, "kind": "shallow donor"}]}}}, "agreement": "The functionals r²SCAN, HSE06 and DD-RSH-CAM agree that this defect can turn positive (a donor level), and that it is stable at a charge of +1 and 0. A level counts here however deep it is, and needn't dope the crystal. Further charges may be stable in each. The one level that can be compared is (+1/0): r²SCAN, HSE06 and DD-RSH-CAM make it shallow by the same hydrogen-like model, and differ by under 1% of the gap. These results aren't independent: the hybrids start from r²SCAN's structures and spins, or from each other's, and try no other charge, and r²SCAN takes HSE06's band edges.", "formation_energy_from_the_elements_in_mid_gap": {"about": "The guest comes from its element at 0 K, and any atom that it replaces returns to its own, so no compound limits their chemical potentials. The Fermi level is in the middle of HSE06's gap, and each method has its own lowest charge there. The elements have r²SCAN's structures and magnetic orders in each method, but for weak moments and moves worth under 0.05 eV, and any change that r²SCAN found in a larger supercell is added in each. Unless it's noted otherwise, the r²SCAN and rev-vdW-DF2 values are VASP's, shifted by our DFT code's difference from it on single points in r²SCAN. The HSE06 value comes from the same code and supercells as its levels, with no dispersion forces. The rev-vdW-DF2 value comes from single points in VASP on r²SCAN's structures and spins, at each charge within 0.5 eV of the lowest in r²SCAN. HSE06's and rev-vdW-DF2's formation energies haven't been checked against measurements.", "r²SCAN": {"program": "VASP, shifted towards our DFT code", "charge": 1, "energy_eV": -4.9}, "HSE06": {"program": "our DFT code", "charge": 1, "energy_eV": -4.84, "by_charge_with_fermi_level_at_valence_band_top_eV": {"+1": -6.37}}, "rev-vdW-DF2": {"program": "VASP, shifted towards our DFT code", "charge": 1, "energy_eV": -4.88}, "agreement": {"on_the_sign": "they agree", "spread_eV": 0.06, "spread_as_percent_of_the_mean_size": 1}}, "explaining_quantities": {"about": "These are for the first supercell, and the charges that came out stable, except those whose energy is only an estimate. Each functional relaxes from the last one's structure, and stops once it's predicted to gain under 8 meV more (16 in r²SCAN, after its first step), so distances may be a few hundredths of an Å off its own minimum, or still the last one's. One k-point can split bonds that should be equal, by as much as 6% for a soft centre in a narrow gap, and so a splitting of that size doesn't show a real distortion. A guest's move off its site may be false too. Orbitals are Kohn–Sham ones at the supercell's one k-point, which misses the band edges, and count from that functional's own valence-band top with no correction for the cell's charge, so they aren't transition levels. The nearest atoms needn't all be bonded.", "host_band_edges_on_r²SCAN's_structure_with_the_mean_potentials_aligned": {"r²SCAN": {"valence_band_top_eV": 0.0, "conduction_band_bottom_eV": 1.76}, "HSE06": {"valence_band_top_eV": -0.96, "conduction_band_bottom_eV": 2.07}}, "host_static_permittivity_in_r²SCAN_principal_values": [9.4, 9.4, 13.0], "r²SCAN": {"moments_and_shares": "within VASP's atomic spheres", "nearest_atoms_of_the_replaced_atom_Å": {"O": [1.97, 1.99, 1.99, 1.99]}, "by_charge": {"+1": {"nearest_atoms_Å": {"O": [1.82, 1.82, 1.82, 1.84]}, "guest_off_its_site_Å": 0.07, "largest_move_of_a_host_atom_Å": 0.2, "the_cell's_moment_μB": 0, "highest_filled_orbital": {"eV": -0.26, "percent_on_the_guest": 0}, "lowest_empty_orbital": {"eV": 2.66, "percent_on_the_guest": 0}}}}, "HSE06": {"moments_and_shares": "Hirshfeld's and Voronoi's, in our DFT code", "nearest_atoms_of_the_replaced_atom_Å": {"O": [1.98, 2.0, 2.0, 2.0]}, "by_charge": {"+1": {"nearest_atoms_Å": {"O": [1.81, 1.81, 1.82, 1.84]}, "guest_off_its_site_Å": 0.05, "largest_move_of_a_host_atom_Å": 0.19, "the_cell's_moment_μB": 0, "highest_filled_orbital": {"eV": -0.23, "percent_on_the_guest": 0}, "lowest_empty_orbital": {"eV": 3.97, "percent_on_the_guest": 1}}}}, "DD-RSH-CAM": {"moments_and_shares": "Hirshfeld's and Voronoi's, in our DFT code", "nearest_atoms_of_the_replaced_atom_Å": {"O": [1.99, 2.0, 2.0, 2.0]}, "by_charge": {"+1": {"nearest_atoms_Å": {"O": [1.8, 1.8, 1.8, 1.83]}, "guest_off_its_site_Å": 0.04, "largest_move_of_a_host_atom_Å": 0.2, "the_cell's_moment_μB": 0, "highest_filled_orbital": {"eV": -0.15, "percent_on_the_guest": 0}, "lowest_empty_orbital": {"eV": 5.45, "percent_on_the_guest": 1}}}}}, "structure": {"host": {"relaxed_in": "r²SCAN", "relaxed_by": "our DFT code", "cell": {"a": 3.311, "c": 25.765}, "sites": [["Zn", "3a", 0, 0, 0], ["In", "3a", 0, 0, 0.2157], ["Ga", "3a", 0, 0, 0.4317], ["O", "3a", 0, 0, 0.0977], ["O", "3a", 0, 0, 0.3553], ["O", "3a", 0, 0, 0.5074], ["O", "3a", 0, 0, 0.9235]], "starting_structure": "a calculated one from the Materials Project"}, "defect_in_r²SCAN": {"supercell_vectors_Å": [[-4.966, -8.601, 0.0], [4.966, -8.601, 0.0], [-1.655, -4.779, 8.588]], "the_16_nearest_atoms_from_the_guest_by_charge_Å": {"+1": [["O", 0.0, 1.76, 0.44], ["O", -1.53, -0.88, 0.44], ["O", 1.53, -0.88, 0.44], ["O", 0.0, 0.0, -1.84], ["O", 0.0, 0.0, 2.36], ["Ga", 0.0, 1.91, 2.49], ["Ga", 1.65, -0.95, 2.5], ["Ga", -1.65, -0.95, 2.5], ["Zn", 1.65, -2.87, -0.07], ["Zn", 1.66, 2.86, -0.05], ["Zn", 3.31, 0.01, -0.07], ["Zn", -3.31, 0.0, -0.07], ["Zn", -1.65, -2.88, -0.05], ["Zn", -1.67, 2.87, -0.07], ["In", 0.0, 1.92, -3.06], ["In", -1.66, -0.96, -3.06]]}}}, "notes": {"on all the methods": ["Charges from +1 to −1 were calculated, in a supercell of 63 atoms whose images lie 9.9 Å apart. There, at one mean-value k-point, away from Γ, VASP relaxed 15 defect structures with PBEsol, and then, with r²SCAN, the best at each charge that the defect held. A relaxation stops, often at its first step in the second functional, once it is predicted to gain under 4 meV more in the first or 8 meV in the second (16 after its first step), and that gain is counted. One that runs out of steps may have up to 50 meV left. The size correction (after Kumagai and Oba) uses a static permittivity of 9.4 to 13.0 by axis. Of the structures in PBEsol, 4 began from random distortions, at a charge of +1. Where PBEsol left other forms near the best there, the lowest few were relaxed in r²SCAN too. That stage found no clearly lower state that is counted.", "At a charge of −1 the extra electrons spread widely from each of the search's usual starting structures that settled in PBEsol, whose conduction band lies too low. So four distorted starting structures were relaxed again at a k-point where that band lies 1.12 eV higher. None gave a settled structure with those electrons localised in the gap. A DX centre isn't ruled out.", "Only the nearest neighbours are listed, so longer bonds may be left out.", "Every value leaves out spin–orbit coupling, which in r²SCAN narrows the host's gap by 0.02 eV (1%).", "The host was relaxed with its symmetry kept. On a coarser k-mesh that both codes took, VASP's gap with the supercell's PAW files differs from our DFT code's in HSE06 by −0.051 eV (−1.7%), and in DD-RSH-CAM by −0.065 eV (−1.5%). The conduction-band bottom is set by our DFT code's gap, so depths below it from VASP's cells would change by as much against VASP's own.", "DD-RSH-CAM's share of exact exchange comes from the electronic permittivity in r²SCAN, and wasn't made self-consistent. Fitted to the screening in the random-phase approximation on r²SCAN's bands, its inverse range is 1.45 Å⁻¹.", "The search can still miss a lower structure. In 91 settled defects of a random sample, twelve further random starting structures at each charge that they held lowered the least energy at some Fermi level by over 0.1 eV in 11, in r²SCAN's first supercell. The median of those falls was 0.4 eV (17% of the gap), and the largest 1.9 eV. Counting unstable charges too, 27 of 424 states fell by over 0.1 eV. This record's values include no such further random structures.", "To scale any error here, 0.1 eV is 3.3% of this crystal's gap in HSE06. The tests and other runs of ours that the methods' notes cite mostly used earlier builds of the programs."], "on r²SCAN": ["Aligned by the mean electrostatic potential, HSE06's valence-band top lies 0.96 eV below r²SCAN's, and its conduction-band bottom 0.32 eV above r²SCAN's, whose gap is 1.76 eV with the supercell's settings. Unless it is said below, a deep level stays put while those edges move, so its depth changes by that edge's shift.", "With r²SCAN, VASP also relaxed the states that are stable or nearly so in a larger supercell, of 175 atoms whose images lie 12.8 Å apart, and corrected them likewise. That changed their energies by −0.02 eV at +1. The results include those changes, while the structures are the first cell's. Any other charge takes the change of the nearest one that was repeated. Counting from the valence-band top, the first cell alone gave (+1/0) shallow, about 0.029 eV from the conduction-band bottom by a hydrogen-like model.", "The level (+1/0) is shallow: no deeper state of its electron was found by a search that began in PBEsol, and a hydrogen-like model with a calculated band mass of 0.23 free-electron masses binds it by roughly 0.029 eV.", "At a charge of +1, it has 4 O at 1.82 Å, where Zn had 4 O at 1.99 Å.", "These energies put the crystal 22 meV per atom above its competing phases of other formulas, which is within the functional's error, so it is taken as level with them, which narrows the chemical potentials' range or fixes them.", "O₂ is taken as no richer than at 1000 K and 1 bar, and all else is at 0 K. With the Fermi level less than 2.74 eV above the valence-band top its energy is below zero, so it would form until it had pushed the Fermi level back.", "HSE06 often makes so wide a gap too narrow, by a few tenths of an eV or, in the widest, by over 2 eV, so levels may lie further from one edge or both than is given, and one just inside the true gap may be missed. The edges' error also passes into the formation energies of charged states, and of those with a shallow or localised carrier.", "The chemical potentials rest on energies at 0 K in r²SCAN, by our DFT code, of the elements, the host and any competing phases, each relaxed within its symmetry and searched for lower magnetic states in small cells. Those phases were picked from lists of known and predicted crystals by earlier calculations and learned potentials' estimates, so one may have been missed. Unmeasured cells that seem to be only the host with a little of the guest weren't counted.", "The potentials depend on a compound of which our lists have no measured structure. If it isn't really so stable, the defect would usually cost less."], "on HSE06": ["Our DFT code then relaxed the perfect cell and two of the defect's structures in HSE06, on the same lattice. The perfect cell's atoms moved by up to 0.01 Å, which gained 0.02 eV, and the defect's structures were given the same moves beforehand. The valence-band top and the gap of 3.06 eV are HSE06's by our DFT code for the crystal's own cell, whose atoms were relaxed likewise, but on a k-mesh and with its symmetry kept. That widened the gap by 0.03 eV.", "At each structure's end our DFT code searched for a lower electronic state, with the net spin free. The atoms were held in that search, so it can miss a state that is lower only once they have moved. For the states that count it found none more than 0.03 eV lower.", "With r²SCAN, VASP also relaxed the states that are stable or nearly so in a larger supercell, of 175 atoms whose images lie 12.8 Å apart, and corrected them likewise. That changed their energies by −0.02 eV at +1. HSE06 wasn't run in that cell, and its energies at those charges are given the same changes. Any other charge takes the change of the nearest one that was repeated.", "As the Fermi level rises through the gap, the defect's charge goes from +1 to 0. (+1/0) is shallow: no deeper state of its electron was found, and a hydrogen-like model with a calculated band mass of 0.23 free-electron masses binds it by roughly 0.029 eV. No negative state was found to be stable in the gap.", "Counting from the valence-band top, the study from r²SCAN's energies, in HSE06's gap of 3.03 eV on r²SCAN's structure, has (+1/0) shallow, about 0.029 eV from the conduction-band bottom by a hydrogen-like model.", "At a charge of +1, it has 4 O at 1.82 Å, where Zn had 4 O at 1.99 Å.", "In HSE06 some of the charge is in a band at a charge of 0, so that state is left out.", "The defect's own relaxation in HSE06 gained 0.02 eV at +1.", "These further numbers aren't settled. A state at a charge of 0 isn't counted, since some of the charge is in a band. If it is counted, then by HSE06's own states, at +1 and 0, (+1/0) lies 0.60 eV inside the conduction band. The energy of so spread an electron depends on the cell. At its one k-point, the perfect crystal's lowest empty level lies 0.99 eV above the conduction-band bottom, and the electron gains up to 0.18 eV by exchange with itself.", "A shallow level's depth isn't the hybrid's own, since the model takes the mass and permittivity that the study in r²SCAN used. HSE06 often makes so wide a gap too narrow, by a few tenths of an eV or, in the widest, by over 2 eV, so levels may lie further from one edge or both than is given, and one just inside the true gap may be missed."], "on DD-RSH-CAM": ["Our DFT code then relaxed the perfect cell and two of the defect's structures in DD-RSH-CAM, on the same lattice. The perfect cell's atoms moved by up to 0.02 Å, which gained 0.06 eV, and the defect's structures were given the same moves beforehand. The valence-band top and the gap of 4.49 eV are DD-RSH-CAM's by our DFT code for the crystal's own cell, whose atoms were relaxed likewise, but on a k-mesh and with its symmetry kept. That widened the gap by 0.06 eV. DD-RSH-CAM's share of exact exchange falls from 100% at short range to 24% at long range, which is the inverse of the crystal's electronic permittivity, and is half way between at 0.3 Å.", "At each structure's end our DFT code searched for a lower electronic state, with the net spin free. The atoms were held in that search, so it can miss a state that is lower only once they have moved. For the states that count it found none more than 0.03 eV lower.", "With r²SCAN, VASP also relaxed the states that are stable or nearly so in a larger supercell, of 175 atoms whose images lie 12.8 Å apart, and corrected them likewise. That changed their energies by −0.02 eV at +1. DD-RSH-CAM wasn't run in that cell, and its energies at those charges are given the same changes. Any other charge takes the change of the nearest one that was repeated.", "As the Fermi level rises through the gap, the defect's charge goes from +1 to 0. (+1/0) is shallow: no deeper state of its electron was found, and a hydrogen-like model with a calculated band mass of 0.23 free-electron masses binds it by roughly 0.029 eV. No negative state was found to be stable in the gap.", "Counting from the valence-band top, the study from r²SCAN's energies, in HSE06's gap of 3.0 eV, has (+1/0) shallow, about 0.029 eV from the conduction-band bottom by a hydrogen-like model.", "At a charge of +1, it has 4 O at 1.80 to 1.83 Å, where Zn had 4 O at 2.00 Å.", "In DD-RSH-CAM some of the charge is in a band at a charge of 0, so that state is left out.", "The defect's own relaxation in DD-RSH-CAM gained 0.04 eV at +1.", "These further numbers aren't settled. A state at a charge of 0 isn't counted, since some of the charge is in a band. If it is counted, then by DD-RSH-CAM's own states, at +1 and 0, (+1/0) lies 0.31 eV inside the conduction band. The energy of so spread an electron depends on the cell. At its one k-point, the perfect crystal's lowest empty level lies 1.03 eV above the conduction-band bottom, and the electron gains up to 0.48 eV by exchange with itself.", "A shallow level's depth isn't the hybrid's own, since the model takes the mass and permittivity that the study in r²SCAN used. In our tests on oxides of Zn, Cd or main-group metals, DD-RSH-CAM's gap was usually wider than the measured one, in nine of them by 0.7 eV on average. So this gap may be too wide, and levels may lie nearer one edge or both than is given."]}, "run_times": ["HSE06 single point, with a search for lower states, in our DFT code (63 atoms): 171 s on 8 vCPUs (AMD EPYC).", "HSE06 relaxation, with a search for lower states, in our DFT code, 3 runs (63 atoms): 124 to 323 s each on 8 vCPUs (AMD EPYC).", "HSE06 band edges of the host in our DFT code (7 atoms): 11 s on 16 vCPUs (AMD EPYC).", "HSE06 relaxation of the host's own cell in our DFT code (7 atoms): 36 s on 8 vCPUs (AMD EPYC).", "HSE06 band edges of the host in our DFT code (7 atoms): 19 s on 8 vCPUs (AMD EPYC).", "DD-RSH-CAM single point, with a search for lower states, in our DFT code (63 atoms): 296 s on 8 vCPUs (AMD EPYC).", "DD-RSH-CAM relaxation, with a search for lower states, in our DFT code, 3 runs (63 atoms): 214 to 593 s each on 8 vCPUs (AMD EPYC).", "DD-RSH-CAM band edges of the host in our DFT code (7 atoms): 19 s on 16 vCPUs (AMD EPYC).", "DD-RSH-CAM relaxation of the host's own cell in our DFT code (7 atoms): 60 s on 8 vCPUs (AMD EPYC).", "DD-RSH-CAM band edges of the host in our DFT code (7 atoms): 63 s on 8 vCPUs (Intel Xeon).", "HSE06 single point of a reference in our DFT code, 2 runs (1 to 2 atoms): 11 to 28 s each on 8 vCPUs (AMD EPYC).", "r²SCAN single point, with a search for lower states, in our DFT code, 2 runs (63 atoms): 29 to 30 s each on 8 vCPUs (AMD EPYC).", "r²SCAN single point of a reference in our DFT code, 2 runs (1 to 2 atoms): 3 to 6 s each on 8 vCPUs (AMD EPYC)."]}